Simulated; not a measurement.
{"formula": "C16H24MgN2O8", "space_group": "P-1", "property": "orbital make-up of the electronic states", "method": {"name": "r²SCAN+rVV10, with Löwdin's projections of the states", "program": "our DFT code", "known_error": "In our tests on 61 crystals, our DFT code and VASP agreed within 0.05 eV on a centre and 1 point on a share nine times in ten, but another choice of orbitals often changes a share by 10 to 60% of itself, and typically moves a centre by 0.1 eV, or by 0.3 for an early metal's d and 0.7 for a metal's p."}, "notes": ["Our DFT code projects the states on free atoms' orbitals, made orthogonal by Löwdin's method, and our own script averages over energy, so counts and shares are approximate.", "A shell's centre is the mean energy of the middle 80% of its filled states, over all its element's atoms, and its marks are the means around their 10% and 90% points. Its count includes its share of the bonds, so a formally empty shell has one too.", "Energies are from the valence-band top, and states are counted down to −12 eV. A shell may have gaps between its marks, so its centre is a mean and needn't be a level. Weight in a distant band can pull a mark far out, and the centre too.", "The shares of the highest filled and the lowest empty state are means over any states that are degenerate with them. Those within 0.3 eV can differ, since a flatter band nearby can outweigh that state.", "The rest of the states lies in shells that aren't named, such as most elements' outer s, or in no orbital, as between the atoms. Most metals' empty p shells aren't projected on, so their neighbours' counts and shares take in part of that weight.", "The remaining notes are on the crystal's structure and ground state.", "In a crystal of molecules, the gap in r²SCAN+rVV10 was typically 35 to 45% narrower than by G₀W₀ in our tests."], "caution": "Some of these results are doubtful; see the notes after them.", "structure": {"cell": {"a": 7.46, "b": 7.704, "c": 9.172, "alpha": 83.21, "beta": 74.61, "gamma": 61.66}, "sites": [["N", "2i", 0.1054, 0.1979, 0.5747], ["H", "2i", 0.0465, 0.8517, 0.2732], ["H", "2i", 0.0933, 0.7052, 0.8563], ["H", "2i", 0.0777, 0.4274, 0.6897], ["H", "2i", 0.1616, 0.3916, 0.0915], ["H", "2i", 0.1573, -0.0286, 0.443], ["H", "2i", 0.31, 0.1322, 0.0556], ["H", "2i", 0.2425, 0.2998, 0.9051], ["H", "2i", 0.3214, 0.5632, 0.1515], ["H", "2i", 0.4031, 0.6732, 0.2629], ["H", "2i", 0.3768, 0.4553, 0.5129], ["H", "2i", 0.447, 0.7072, 0.0632], ["H", "2i", 0.4587, -0.0166, 0.2525], ["Mg", "1a", 0, 0, 0], ["C", "2i", 0.1661, 0.3309, 0.5912], ["C", "2i", 0.1884, 0.2706, 0.0236], ["C", "2i", 0.208, 0.079, 0.4535], ["C", "2i", 0.3388, 0.6936, 0.1644], ["C", "2i", 0.3332, 0.347, 0.4915], ["C", "2i", 0.3616, 0.7856, 0.7389], ["C", "2i", 0.376, 0.0851, 0.3474], ["C", "2i", 0.4434, 0.2188, 0.3676], ["O", "2i", -0.0007, 0.2592, 0.0396], ["O", "2i", 0.1436, 0.8685, 0.1795], ["O", "2i", 0.2828, 0.9008, 0.8517], ["O", "2i", 0.29, 0.6802, 0.708]], "relaxed_in": "r²SCAN+rVV10", "starting_structure": "a measured one from the Crystallography Open Database"}, "values": {"filled_shells": {"N 2p": {"electrons_per_atom": 3.6, "centre_eV": -3.41, "lower_mark_eV": -9.1, "upper_mark_eV": -0.5}, "H 1s": {"electrons_per_atom": 0.7, "centre_eV": -5.49, "lower_mark_eV": -11.2, "upper_mark_eV": -1.5}, "C 2p": {"electrons_per_atom": 2.7, "centre_eV": -4.45, "lower_mark_eV": -8.8, "upper_mark_eV": -0.8}, "O 2p": {"electrons_per_atom": 4.8, "centre_eV": -2.9, "lower_mark_eV": -7.2, "upper_mark_eV": -0.2}}, "shares_within_0.3_eV_of_the_valence_band_top_percent": {"O 2p": 69, "C 2p": 20, "H 1s": 4, "N 2p": 3, "the rest": 3}, "shares_within_0.3_eV_of_the_conduction_band_bottom_percent": {"C 2p": 63, "N 2p": 20, "O 2p": 12, "H 1s": 1, "the rest": 4}, "shares_of_the_highest_filled_state_percent": {"O 2p": 81, "C 2p": 9, "N 2p": 4, "H 1s": 3, "the rest": 3}, "shares_of_the_lowest_empty_state_percent": {"C 2p": 63, "N 2p": 19, "O 2p": 12, "H 1s": 1, "the rest": 4}}, "ground_state": {"method": "r²SCAN+rVV10", "program": "our DFT code", "energy_above_hull_meV_per_atom": 176, "magnetic_order": "none"}, "notes_on_the_results": {"notes": ["What a shell has below the lowest energy that is counted, as in the 2s bands of N, O and F, is left out, so its count can be short. That limit may run through a band here, so the marks and centres of H 1s may depend on it.", "The remaining notes are on the crystal's structure and ground state.", "Its volume ends 9% smaller than in the measured structure from which it began. The calculation leaves out thermal and zero-point expansion."]}, "run_times": {"this_property": ["Our DFT code, r²SCAN+rVV10 single point with density of states (51 atoms, 48 k-points, 504-point k-mesh for the density of states): 2.7 min on 16 vCPUs (Intel Xeon)."]}}